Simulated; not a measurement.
{"formula": "CaMgSe2", "space_group": "R-3m", "property": "point defect", "of": {"defect": "Mg on Ca's site"}, "method": {"name": "r²SCAN supercell at one k-point, searched from several starting structures in PBEsol, corrected for its size, and set against HSE06's band edges", "program": "VASP 6.6.1, with our DFT code for the band edges and the permittivity, and pydefect 0.10.1 for the correction"}, "notes": ["Charges from +2 to −2 were calculated, in a supercell of 48 atoms whose images lie 10.7 Å apart. There, at one mean-value k-point, away from Γ, VASP relaxed 15 defect structures with PBEsol, and then, with r²SCAN, the best at each charge that the defect held. A relaxation stops, often at its first step in the second functional, once it is predicted to gain under 4 meV more in the first or 8 meV in the second, and that gain is counted. One that runs out of steps may have up to 50 meV left. The size correction (after Kumagai and Oba) uses a static permittivity of 13.6 to 13.7 by axis.", "An electron that might trap itself beside it wasn't sought. Only the nearest neighbours are listed, so longer bonds may be left out. HSE06 often makes so wide a gap too narrow, by a few tenths of an eV or, in the widest, by over 2 eV, so levels may lie further from one edge or both than is given, and one just inside the true gap may be missed. The edges' error also passes into the formation energies of charged states, and of those with a shallow or localised carrier.", "The remaining notes are on the crystal's structure and ground state.", "The gap in r²SCAN is typically 20 to 30% too narrow, by our tests."], "values": {"host_band_gap_eV": 3.37, "stable_charges": [0], "transition_levels": [], "formation_energy_with_fermi_level_at_valence_band_top_eV": {"+2": 0.59, "0": 0.08}, "formation_energy_with_fermi_level_in_mid_gap_eV": 0.08, "growth_for_these_energies": {"favours_the_defect": "most", "chemical_potentials_from_elements_at_0_K_eV": {"Mg": 0.0, "Ca": -1.7}, "in_equilibrium_with": ["the phases into which the crystal would decompose, in its place", "solid CaSe from the Materials Project", "solid MgSe from the Materials Project"]}}, "structure": {"cell": {"a": 4.034, "c": 19.771}, "sites": [["Ca", "3a", 0, 0, 0], ["Mg", "3b", 0, 0, 0.5], ["Se", "6c", 0, 0, 0.2433]], "relaxed_in": "r²SCAN", "starting_structure": "a calculated one from the Alexandria database"}, "ground_state": {"method": "r²SCAN", "program": "our DFT code", "energy_above_hull_meV_per_atom": 27, "magnetic_order": "none"}, "notes_on_the_results": {"notes": ["Aligned by the mean electrostatic potential, HSE06's valence-band top lies 0.31 eV below r²SCAN's, and its conduction-band bottom 0.15 eV above r²SCAN's, whose gap is 2.90 eV with the supercell's settings. Unless it is said below, a deep level stays put while those edges move, so its depth changes by that edge's shift.", "The defect is neutral at every Fermi level, with no level in the gap. No positive state was found to be stable in the gap (though the crossing (+2/0) lies only 0.26 eV inside the valence band).", "At a charge of 0, it has 6 Se at 2.83 Å, where Ca had 6 Se at 2.93 Å.", "At a charge of +2 it or the atoms near it can rearrange, but the best such structure that was found misses being stable by 0.52 eV where it comes nearest: it has 6 Se at 2.58 to 3.08 Å, where Ca had 6 Se at 2.93 Å, and lies 0.5 Å off the site, and 2 Se atoms have moved 0.8 Å towards the defect's site, and two Se have formed a bond of 2.48 Å.", "These energies put the crystal 27 meV per atom above its competing phases of other formulas, which is within the functional's error, so it is taken as level with them, which narrows the chemical potentials' range or fixes them."], "on_the_method": {"known_error": "This sort of defect wasn't checked systematically, but donors' levels deeper than 0.1 eV were 0.4 eV from measured ones on average, and anion vacancies' 0.6 eV; formation energies were 0.5 eV off for Schottky and Frenkel pairs, nearly all in halides, and a like calculation of neutral oxygen vacancies was 0.8 eV off."}}, "run_times": {"this_property": ["Our DFT code, r²SCAN single point (4 atoms, 108 k-points): 3 s on 4 vCPUs (Intel Xeon).", "Our DFT code, HSE06 single point (4 atoms, 108 k-points): 6 s on 16 vCPUs (Intel Xeon).", "Our DFT code, r²SCAN single point with band energies (4 atoms, 196 k-points, bands at 4 k-points): 4 s on 4 vCPUs (Intel Xeon).", "Our DFT code, r²SCAN DFPT Γ-point phonons, permittivity and Born charges with their ground state (4 atoms, 108 k-points, further k-points of its own for the field's response): 26 s on 4 vCPUs (AMD EPYC).", "pydefect, finite-size charge corrections, 16 runs: 2 to 4 s each on 4 vCPUs (AMD EPYC), summing to 44 s.", "Its runs, timed or not, include those on the perfect crystal, and any on an element, but not those behind its hull of competing phases."]}}